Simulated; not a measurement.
{"formula": "C5H9NO6P2S", "space_group": "P-1", "property": "Bader charges", "method": {"name": "r²SCAN+rVV10, with Bader's analysis of the density", "program": "our DFT code", "known_error": "In our tests on over 100 crystals, our DFT code's and VASP's mean charges of an element differed by 0.01 e in the median, and by about 0.3 e at most, in perchlorates, where our DFT code's match a calculation with all the electrons."}, "notes": ["Sites are numbered by element in the order of the structure's list, and are given only where an element's atoms differ by 0.05 e or more.", "A Bader charge is not an oxidation state: in a salt it's usually smaller, and in an alloy it also counts how the atoms share the space.", "Our own script averages the atoms' charges, and gives any maximum of the density on a bond between two like atoms of a non-metal or metalloid to those atoms.", "The remaining notes are on the crystal's structure and ground state.", "In a crystal of molecules, the gap in r²SCAN+rVV10 was typically 35 to 45% narrower than by G₀W₀ in our tests."], "values": {"mean_charges_e": {"C": -0.12, "H": 0.36, "P": 3.66, "O": -1.51, "N": -1.37, "S": 0.48}, "charges_of_unlike_sites_e": {"C1": 0.04, "C2": 0.36, "C3": -1.24, "C4": 0.43, "C5": -0.21, "H1": 0.1, "H2": 0.09, "H3": 0.58, "H4": 0.68, "H5": 0.17, "H6": 0.08, "H7": 0.69, "H8": 0.67, "H9": 0.19, "O1": -1.54, "O2": -1.48, "O3": -1.5, "O4": -1.47, "O5": -1.53, "O6": -1.54}, "mean_basin_volumes_Å3": {"C": 9.7, "H": 3.5, "P": 3.5, "O": 17.3, "N": 12.9, "S": 23.1}}, "structure": {"cell": {"a": 7.158, "b": 8.345, "c": 8.826, "alpha": 109.44, "beta": 107.33, "gamma": 97.45}, "sites": [["C", "2i", 0.0805, 0.1894, 0.3929], ["C", "2i", 0.1749, 0.1522, 0.2607], ["C", "2i", 0.2267, 0.3179, 0.5741], ["C", "2i", 0.2666, 0.9829, 0.0478], ["C", "2i", 0.3321, 0.1428, 0.0483], ["H", "2i", 0.0151, 0.0644, 0.3942], ["H", "2i", 0.0442, 0.7526, 0.6476], ["H", "2i", 0.108, 0.8823, 0.1833], ["H", "2i", 0.2381, 0.6599, 0.4096], ["H", "2i", 0.2707, 0.8563, 0.9642], ["H", "2i", 0.2925, 0.4395, 0.566], ["H", "2i", 0.3106, 0.5877, 0.9723], ["H", "2i", 0.3854, 0.9503, 0.5695], ["H", "2i", 0.3968, 0.1753, 0.9632], ["P", "2i", 0.0896, 0.3853, 0.7188], ["P", "2i", 0.4404, 0.2375, 0.6645], ["O", "2i", 0.0471, 0.2532, 0.7909], ["O", "2i", 0.1046, 0.5811, 0.3929], ["O", "2i", 0.2141, 0.5729, 0.8537], ["O", "2i", 0.3451, 0.0471, 0.646], ["O", "2i", 0.4334, 0.781, 0.4494], ["O", "2i", 0.4574, 0.6406, 0.15], ["N", "2i", 0.1797, 0.9919, 0.1685], ["S", "2i", 0.2799, 0.3026, 0.1991]], "relaxed_in": "r²SCAN+rVV10", "starting_structure": "a measured one from the Crystallography Open Database"}, "ground_state": {"method": "r²SCAN+rVV10", "program": "our DFT code", "energy_above_hull_meV_per_atom": 131, "magnetic_order": "none"}, "run_times": {"this_property": ["Our DFT code, r²SCAN+rVV10 single point with Bader charges (48 atoms, 96 k-points): 31 s on 16 vCPUs (AMD EPYC)."]}}